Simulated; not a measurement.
{"material": "amorphous Ta₇₆Hf₂₄ oxide", "family": "optical oxide films and glasses", "design": {"base": "Ta", "second": "Hf", "second_percent": 24, "third": null, "third_percent": 0, "fourth": null, "fourth_percent": 0}, "nominal_atomic_percent": {"Hf": 7.1, "O": 70.41, "Ta": 22.49}, "method": "One cell of this glass, which learned potentials quenched from the melt and DFT then relaxed. One cell's values scatter about the glass's. Springs kept the hot anions from pairing. So fast a quench leaves more disorder than a real glass has, and the composition may really crystallise or unmix. VASP then calculated the cells in r²SCAN+rVV10 at one k-point, without spin. A cell counts as relaxed if no force is over 0.15 eV/Å. A learned potential proposes how the ions follow a strain or a field, and directions in which it slides are pinned. That can leave one cell's modulus a fifth too high. The moduli are Voigt's averages, an upper bound. Neighbours are counted within 1.32 times the cation's usual distance to its three nearest anions, and their means are over the cations. The mean bond length averages each kind of bond's median. The formation energy is from the elements' crystals and molecules, whose runs had their own cutoff and k-meshes, with no correction. The electrons' responses are plain r²SCAN's. The spectrum is of independent electrons on a finer mesh, with the empty bands raised by HSE06's shift. Tauc's line is fitted where α is 30,000 to 200,000 per cm, and no gap is given where it ends well below the cells' lowest transitions. The index is at 633 nm, from ε∞ in a finite field, with that spectrum's dispersion.", "check_against_measurements": {"summary": "Against measurements on dense films and bulk glasses of oxides and oxynitrides, this method's mean error, and its root-mean-square error in a change, were: density 1% low and 5% (45 cases); Young's modulus 18% low and 21% (29 cases); index 1% high and 3% (34 cases); dielectric constant κ 3% low and 37% (76 cases); Tauc gap 13% low and 23% (31 cases, and 1 with no value). Over amorphous materials of all sorts, they were 1% high and 2% for 50 bond lengths, and 1% high and 13% for 53 coordination numbers. No formation energy or thermal conductivity was compared.", "properties": {"density": {"bar": "met", "least_change_taken_as_resolved": "12%"}, "Young's modulus": {"bar": "missed, with an error in a change of 21% (23% among films), against a bar of 11% and 64% for predicting no change", "least_change_taken_as_resolved": "26%"}, "refractive index": {"bar": "missed, with an error in a change of 4.1% among films, against a bar of 3.5% and 19% for predicting no change", "least_change_taken_as_resolved": "7%"}, "dielectric constant κ": {"bar": "missed, with an error in a change of 37% (45% among films), against a bar of 15% and 90% for predicting no change", "least_change_taken_as_resolved": "57%"}, "Tauc gap": {"bar": "missed, with an error in a change of 23%, against a bar of 9% and 39% for predicting no change", "least_change_taken_as_resolved": "26%"}, "mean bond length": {"bar": "missed, with an error in a change of 2.7% among films, against a bar of 2% and 22% for predicting no change", "least_change_taken_as_resolved": "4%"}, "mean coordination number": {"bar": "missed, with an error in a change of 13% (15% among films), against a bar of 10% and 69% for predicting no change", "least_change_taken_as_resolved": "17%"}}}, "atoms_in_the_cell": {"Hf": 7, "O": 69, "Ta": 22}, "density_g_per_cm3": 7.675, "youngs_modulus_gpa": 87.801, "mean_coordination": 5.655, "mean_bond_length_angstrom": 1.982, "formation_energy_ev_per_atom": -3.161, "bulk_modulus_gpa": 67.444, "shear_modulus_gpa": 34.216, "failures": [], "structure_from_the_learned_potential": {"cubic_cell_side_angstrom": 11.214, "positions_angstrom": {"Hf": [[0.603, 0.586, 6.164], [10.343, 7.567, 1.107], [0.33, 2.235, 0.058], [8.892, 7.13, 9.376], [1.735, 0.995, 2.888], [1.446, 4.354, 6.984], [8.133, 3.784, 3.565]], "O": [[7.224, 11.106, 6.479], [9.056, 2.721, 7.918], [6.965, 3.18, 0.193], [2.5, 10.443, 2.615], [7.176, 8.132, 4.315], [10.426, 0.658, 10.483], [6.073, 0.306, 2.639], [5.144, 10.217, 4.902], [2.546, 0.388, 5.234], [0.07, 8.925, 2.258], [0.02, 5.972, 2.274], [1.174, 2.382, 6.775], [3.366, 10.831, 9.74], [9.867, 6.765, 4.897], [8.673, 7.594, 2.275], [2.583, 5.101, 2.636], [7.447, 0.416, 0.19], [0.06, 0.507, 4.117], [0.615, 10.15, 7.284], [0.108, 4.493, 8.656], [1.413, 9.417, 4.893], [10.057, 4.092, 3.681], [5.971, 4.538, 7.803], [8.41, 4.97, 9.395], [4.204, 2.419, 9.28], [1.597, 4.775, 5.012], [7.899, 4.997, 1.908], [4.788, 2.238, 5.92], [7.713, 2.729, 5.286], [8.296, 8.698, 6.597], [7.331, 8.185, 9.048], [6.089, 8.764, 2.227], [4.483, 8.652, 10.91], [10.586, 4.572, 6.17], [6.329, 6.745, 6.503], [1.407, 7.001, 4.069], [0.707, 6.924, 0.034], [4.426, 7.18, 8.638], [3.153, 2.319, 3.338], [3.652, 6.572, 5.885], [6.606, 1.911, 7.949], [4.918, 6.546, 2.87], [3.536, 8.356, 4.137], [4.758, 1.492, 0.507], [6.31, 6.649, 0.781], [5.424, 9.855, 8.249], [1.267, 6.665, 7.134], [3.157, 9.213, 7.132], [1.603, 1.907, 9.718], [6.098, 2.958, 2.903], [9.801, 3.362, 0.132], [8.456, 1.961, 2.537], [10.517, 7.949, 8.622], [9.81, 0.869, 6.232], [8.356, 10.747, 8.956], [4.425, 4.645, 4.54], [9.148, 6.302, 0.01], [7.46, 5.644, 4.262], [3.522, 5.9, 0.153], [8.316, 10.703, 3.885], [2.73, 7.622, 1.867], [2.136, 1.346, 0.88], [9.458, 8.859, 10.841], [3.486, 4.386, 7.421], [11.156, 1.566, 1.961], [2.069, 8.481, 9.349], [9.508, 10.698, 1.507], [8.854, 6.206, 7.369], [1.24, 4.026, 0.333]], "Ta": [[6.424, 1.621, 1.233], [1.704, 5.652, 1.007], [9.696, 4.452, 7.829], [5.085, 2.912, 7.72], [1.691, 8.778, 3.113], [4.518, 7.231, 0.961], [9.636, 0.544, 2.97], [8.088, 7.044, 5.717], [8.133, 1.55, 6.66], [8.377, 4.449, 0.065], [4.662, 2.915, 4.16], [3.279, 9.842, 5.393], [0.938, 8.328, 7.868], [6.517, 9.961, 3.626], [9.046, 10.733, 10.789], [7.254, 9.725, 7.846], [4.761, 6.016, 7.256], [11.17, 5.538, 4.264], [3.904, 9.028, 9.138], [3.192, 1.295, 10.45], [3.282, 6.287, 4.002], [7.055, 6.859, 2.639]]}}, "structure_relaxed_by_dft": {"cubic_cell_side_angstrom": 11.108, "positions_angstrom": {"Hf": [[0.44, 0.738, 6.055], [10.292, 7.502, 1.071], [0.335, 2.179, 0.245], [8.994, 7.077, 9.153], [1.812, 0.915, 2.983], [1.488, 4.415, 6.928], [7.958, 3.794, 3.418]], "O": [[7.341, 10.959, 6.354], [9.118, 2.501, 7.531], [6.958, 3.07, 0.122], [2.642, 10.19, 3.116], [7.049, 8.111, 4.234], [10.284, 0.789, 10.387], [5.859, 0.622, 2.99], [5.122, 10.171, 5.016], [2.355, 0.421, 5.279], [0.114, 8.822, 2.281], [0.044, 5.91, 2.236], [1.039, 2.458, 6.767], [3.183, 10.723, 9.519], [9.813, 6.764, 4.787], [8.564, 7.669, 2.149], [2.64, 5.001, 2.602], [7.362, 0.246, 0.467], [0.194, 0.099, 4.03], [0.383, 10.339, 7.257], [0.083, 4.504, 8.563], [1.294, 9.008, 5.219], [9.888, 4.048, 3.599], [5.965, 4.45, 7.719], [8.385, 4.813, 9.221], [4.278, 2.24, 9.274], [1.59, 4.549, 4.915], [7.806, 5.05, 1.811], [4.577, 2.068, 5.967], [7.057, 2.732, 5.035], [8.266, 8.649, 6.536], [7.356, 8.055, 8.943], [5.852, 8.84, 2.169], [4.28, 8.701, 10.831], [10.476, 4.555, 6.036], [6.272, 6.743, 6.422], [1.457, 6.775, 4.087], [0.759, 6.882, 11.092], [4.421, 7.106, 8.627], [3.311, 2.166, 3.337], [3.57, 6.288, 5.92], [6.609, 1.915, 7.759], [4.934, 6.481, 2.87], [3.529, 8.157, 4.283], [4.685, 1.385, 0.598], [6.232, 6.725, 0.73], [5.366, 9.744, 8.169], [1.181, 6.569, 6.915], [3.121, 9.197, 7.025], [1.628, 2.009, 9.785], [6.035, 3.156, 2.64], [9.758, 3.375, 0.241], [8.339, 1.953, 2.529], [10.438, 8.012, 8.211], [9.539, 1.274, 5.257], [8.16, 10.675, 9.047], [4.49, 4.428, 4.505], [9.139, 6.244, 11.011], [7.416, 5.649, 4.186], [3.52, 5.931, 0.16], [8.181, 10.536, 3.698], [2.679, 7.574, 1.955], [2.037, 0.958, 0.957], [9.519, 8.804, 10.69], [3.473, 4.274, 7.505], [0.037, 1.78, 2.262], [1.938, 8.37, 8.984], [9.654, 10.726, 1.572], [8.769, 6.085, 7.222], [1.292, 3.948, 0.396]], "Ta": [[6.368, 1.638, 1.298], [1.733, 5.61, 0.994], [9.607, 4.318, 7.69], [4.974, 2.837, 7.673], [1.595, 8.554, 3.316], [4.448, 7.314, 0.988], [9.609, 0.619, 3.149], [8.054, 7.043, 5.622], [7.902, 1.607, 6.331], [8.32, 4.412, 0.005], [4.867, 2.685, 4.158], [3.266, 9.819, 5.281], [0.948, 8.386, 7.344], [6.382, 9.936, 3.593], [9.021, 10.653, 10.834], [7.197, 9.637, 7.857], [4.803, 5.936, 7.253], [11.061, 5.398, 4.234], [3.753, 8.928, 9.003], [3.15, 1.194, 10.428], [3.368, 6.082, 4.002], [6.993, 6.85, 2.566]]}}, "run_times": ["melt and quench on the learned potential PET-MAD-S 1.6 (with VASP's single points, to correct its pressure), 6 runs (98 atoms): 4,081 to 8,309 s each on 4 vCPUs (AMD EPYC, Intel Xeon).", "r²SCAN+rVV10 relaxation in VASP, 6 runs (98 atoms): 339 to 2,217 s each on 16 vCPUs (AMD EPYC, Intel Xeon).", "r²SCAN response to a field in VASP, 4 runs (98 atoms): 1,604 to 3,559 s each on 16 vCPUs (AMD EPYC).", "r²SCAN+rVV10 force constants in VASP, 4 runs (98 atoms): 535 to 992 s each on 16 vCPUs (AMD EPYC, Intel Xeon).", "r²SCAN+rVV10 elastic constants in VASP, 6 runs (98 atoms): 892 to 3,254 s each on 16 vCPUs (AMD EPYC, Intel Xeon).", "HSE06 levels in VASP, 4 runs (98 atoms): 195 to 356 s each on 16 vCPUs (AMD EPYC, Intel Xeon).", "r²SCAN optical spectrum in VASP, 4 runs (98 atoms): 756 to 895 s each on 16 vCPUs (AMD EPYC)."]}